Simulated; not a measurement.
{"formula": "NH4CdBr3", "space_group": "Pnma", "property": "electric field gradients and quadrupole couplings", "method": {"name": "r²SCAN+rVV10", "program": "dft", "known_error": "In our tests on 74 crystals, 83 quadrupole couplings of various elements lay typically 10% from the measured ones, and within 25% four times in five, though small ones can be far off."}, "notes": ["The gradients are for atoms at rest. Vzz is the tensor's principal value of largest size. A coupling is the size of eQVzz/h, for the isotope's tabulated quadrupole moment Q (Stone, IAEA, INDC(NDS)-0833, 2021). A site's number counts its element's sites in the structure's order.", "Our tests had no ²H, and no ¹⁴N in a molecule. Where water or a CH₃, NH₃ or NH₄ group turns, a measured coupling is an average, and can be far smaller.", "The remaining notes are on the crystal's structure and ground state.", "The gap in r²SCAN+rVV10 is typically 20 to 30% too narrow, by our tests."], "caution": "Some of these results are doubtful; see the notes after them.", "values": {"sites": {"N": {"Vzz_1e21_V_per_m2": -0.25, "asymmetry": 0.53, "isotope": "14N", "quadrupole_coupling_size_MHz": 0.124, "highest_NQR_line_MHz": 0.11}, "H1": {"Vzz_1e21_V_per_m2": 3.2, "asymmetry": 0.01, "isotope": "2H", "quadrupole_coupling_size_MHz": 0.221, "highest_NQR_line_MHz": 0.166}, "H2": {"Vzz_1e21_V_per_m2": 3.09, "asymmetry": 0.02, "isotope": "2H", "quadrupole_coupling_size_MHz": 0.214, "highest_NQR_line_MHz": 0.161}, "H3": {"Vzz_1e21_V_per_m2": 2.95, "asymmetry": 0.0, "isotope": "2H", "quadrupole_coupling_size_MHz": 0.204, "highest_NQR_line_MHz": 0.153}, "Cd": {"Vzz_1e21_V_per_m2": -3.06, "asymmetry": 0.89}, "Br1": {"Vzz_1e21_V_per_m2": 13.5, "asymmetry": 0.69, "Vzz_axis": "at 74° to the line to its nearest atom, an H", "isotope": "79Br", "quadrupole_coupling_size_MHz": 101, "highest_NQR_line_MHz": 54.3}, "Br2": {"Vzz_1e21_V_per_m2": -16.9, "asymmetry": 0.61, "Vzz_axis": "at 72° to the line to its nearest atom, an H", "isotope": "79Br", "quadrupole_coupling_size_MHz": 126, "highest_NQR_line_MHz": 67.0}, "Br3": {"Vzz_1e21_V_per_m2": -5.13, "asymmetry": 0.05, "Vzz_axis": "at 73° to its shortest bond (to Cd)", "isotope": "79Br", "quadrupole_coupling_size_MHz": 38.3, "highest_NQR_line_MHz": 19.2}}}, "structure": {"cell": {"a": 9.53, "b": 4.134, "c": 15.418}, "sites": [["N", "4c", 0.0512, 0.25, 0.1743], ["H", "4c", 0.0801, 0.25, 0.1104], ["H", "4c", 0.1381, 0.25, 0.2134], ["H", "8d", -0.011, 0.0517, 0.1868], ["Cd", "4c", 0.3372, 0.25, 0.9443], ["Br", "4c", 0.2198, 0.25, 0.7854], ["Br", "4c", 0.3321, 0.25, 0.5055], ["Br", "4c", 0.475, 0.25, 0.1047]], "relaxed_in": "r²SCAN+rVV10", "starting_structure": "a calculated one from the Materials Project"}, "ground_state": {"method": "r²SCAN+rVV10", "program": "dft", "energy_above_hull_meV_per_atom": 0, "magnetic_order": "none"}, "notes_on_the_results": {"notes": ["By Löwdin's projections, Br1's p orbital along the axis of Vzz holds 1.83 electrons, and the two across it 1.91 each on average; Br2's p orbital along the axis of Vzz holds 1.97 electrons, and the two across it 1.86 each on average; Br3's p orbital along the axis of Vzz holds 1.90 electrons, and the two across it 1.87 each on average. These counts move charge from anions to cations, so they compare only between sites with like neighbours, and to about 0.03 electron. In our tests an imbalance of under 0.2 electron followed the gradient poorly.", "Where the asymmetry is near 1, Vzz's sign and axis say little."]}, "run_times": {"this_property": ["r²SCAN+rVV10 single point with electric field gradients (36 atoms, 72 k-points): 14 s on 16 vCPUs (AMD EPYC).", "r²SCAN+rVV10 single point (36 atoms, 72 k-points): 21 s on 16 vCPUs (AMD EPYC).", "Together these used 9.3 vCPU-minutes."]}}